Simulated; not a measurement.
{"material": "Pm-3m TbMg(100) on Pnma NiGe(001)", "family": "joints between two conductors", "design": {"substrate": "NiGe", "film": "TbMg", "fit": 1}, "method": "One abrupt interface between two stoichiometric slabs in vacuum, at 0 K, with the film strained to the substrate. Indices are on the axes of each space group's standard setting. Each crystal was relaxed beforehand in r²SCAN+rVV10 in VASP. The learned potential PET-MAD ranked its faces and endings, and with D3 chose the arrangement, and but for magnetic metals and some other magnets set the film's thinning and inner displacements and each slab's far face, which DFT holds as they are. r²SCAN+rVV10 in our DFT code (PAW, 480 eV, dipole correction) relaxed up to 6 Å on each side of the interface, and the same atoms of each slab alone, for up to three pairs of endings. The values are those of the pair with the highest work of separation less the cost of its two cuts, which is the potential's less what the bare slabs gain in DFT.", "check_against_measurements": {"summary": "The works were compared with published values for 30 pairs. The 6 pairs of solid elements, whose values rest on estimated surface energies, were 0.27 J/m² off (root mean square), but the 24 of a metal on a carbide, nitride or boride, mostly measured as liquid drops and then raised by 28% (the median by which the solid metals' calculated surface energies exceed their liquids' measured surface tensions), were 1.3 J/m² too high on average, and their differences hardly beat predicting none (1.15 against 1.26 J/m²). The work functions of 41 faces, nearly all of elements, were 0.31 eV off, and 0.11 eV too low on average. Works between other compounds, and the distance, are unchecked. About a fifth of the library was added after this comparison: most of its magnets, ordered alloys and semimetals, every crystal of over 24 atoms, and those with Pr, Nd or a noble gas.", "properties": {"work of separation": {"bar": "missed, with an error in a change of 1.18 J/m², against a bar of 0.45 and 1.44 for predicting no change", "least_change_taken_as_resolved": "1.45 J/m²"}, "contact potential": {"bar": "missed, with an error in a change of 0.41 eV, against a bar of 0.30 and 0.82 for predicting no change", "least_change_taken_as_resolved": "0.45 eV"}}}, "known_limit": "Where our DFT code holds a lanthanide's 4f shell in the core, it uses pslibrary's PAW files with an added f projector. That projector was set by agreement with VASP, so a repeat in VASP isn't wholly independent.", "warnings": ["The 4f electrons of Tb are held in the core, as for a trivalent atom, by pslibrary's PAW files with an added f projector that was set by agreement with VASP.", "Nothing tests how far the two crystals would react in time, or whether this interface could be grown. Other faces, endings or oxygen contents can give very different values."], "substrate": {"formula": "NiGe", "space_group": "Pnma", "lattice_lengths_A": [5.315, 3.426, 5.777], "face": "(001)", "cells_in_the_ending": 1, "outer_planes_before_relaxing": "Ge, Ni at 0.6 Å, Ni at 1.3 Å, Ge at 1.9 Å", "on_the_relaxed_bare_face": "each element's outermost atom lies at a depth of 0.0 Å for Ge and 0.7 Å for Ni", "bare_work_function_eV": 4.6}, "film": {"formula": "TbMg", "space_group": "Pm-3m", "lattice_lengths_A": [3.788, 3.788, 3.788], "face": "(100)", "cells_in_the_ending": 1, "outer_planes_before_relaxing": "Tb, Mg at 1.9 Å", "on_the_relaxed_bare_face": "each element's outermost atom lies at a depth of 0.0 Å for Tb and 1.9 Å for Mg", "note": "The lattice lengths are the unstrained crystal's, and the bare levels the strained film's.", "bare_work_function_eV": 2.91}, "fit": "4 cells of TbMg(100) on 3 of NiGe(001), with [011] along [100], in 54.6 Å² and 80 atoms; the film is strained by −0.8% and −4.1% in the plane and +3.5% along its normal", "values": {"work_of_separation_J_per_m2": 3.14, "shortest_distance_across_A": 2.64, "contact_potential_eV": -1.69}, "standard_errors": {}, "definitions": {"work_of_separation_J_per_m2": "The energy to part the interface into two relaxed slabs, with the film still strained.", "shortest_distance_across_A": "The shortest distance between an atom of the substrate and one of the film.", "contact_potential_eV": "The film's work function less the substrate's, on the bare faces that join."}, "search": ["the learned potential PET-MAD, with D3's dispersion, relaxed 32 placings of 2 pairs of endings, and has a work of separation of 3.06 J/m² for this one", "NiGe ends, before relaxing and in one cell of its face, in Ge, Ni at 0.6 Å, Ni at 1.3 Å, Ge at 1.9 Å", "TbMg ends, before relaxing and in one cell of its face, in Tb, Mg at 1.9 Å", "the potential has no spin, and was given Y in place of Tb"], "other_endings": ["in the same DFT with TbMg ending in Mg, Tb at 1.9 Å, which ranks 0.54 J/m² behind: contact potential −1.08 eV and work of separation 2.61 J/m², with a bare work function of 3.52 eV for TbMg and Mg–Ni nearest across (its joined cell's furthest atom, of Ge, moved 2.24 Å; less sure, for a rearranged joined cell and the start of a reaction or of mixing)"], "bonding": "shortest distance across 2.64 Å (Tb–Ni, the film's atom first); contacts within 1.17 times their covalent radii and 0.7 Å of both atoms' shortest: Tb–Ni 16.5 per nm² at 2.64–3.40 Å, Tb–Ge 16.5 per nm² at 2.68–3.10 Å", "structure": {"cell_A": [[0.0, 5.315, 0.0], [-10.277, 0.0, 0.0], [0.0, 0.0, 40.32]], "symbols": "Ge Ni Ni Ge Ge Ni Ni Ge Ge Ni Ni Ge Ge Ni Ni Ge Ge Ni Ni Ge Ge Ni Ni Ge Ge Ni Ni Ge Ge Ni Ni Ge Ge Ni Ni Ge Ge Ni Ni Ge Ge Ni Ni Ge Ge Ni Ni Ge Mg Tb Mg Tb Mg Tb Mg Tb Mg Tb Mg Tb Mg Tb Mg Tb Mg Tb Mg Tb Mg Tb Mg Tb Mg Tb Mg Tb Mg Tb Mg Tb", "substrate_atoms": 48, "positions_from_the_learned_potential_A": [[-5.99, 1.62, 7.11], [-4.28, 0.12, 7.66], [-4.28, 2.71, 8.24], [-5.99, 4.29, 8.76], [-4.28, 1.05, 9.87], [-5.99, 2.65, 10.44], [-5.99, 5.28, 11.09], [-4.28, 3.68, 11.72], [-6.02, 1.59, 12.74], [-4.21, 0.04, 13.35], [-4.25, 2.71, 13.88], [-6.03, 4.26, 14.37], [-4.1, 1.22, 15.61], [-6.07, 2.56, 15.91], [-5.72, 5.24, 16.51], [-4.49, 3.39, 17.33], [-2.56, 1.62, 7.11], [-0.85, 0.12, 7.66], [-0.85, 2.71, 8.24], [-2.57, 4.29, 8.76], [-0.85, 1.05, 9.87], [-2.57, 2.65, 10.44], [-2.57, 5.28, 11.09], [-0.86, 3.68, 11.72], [-2.5, 1.61, 12.72], [-0.79, 5.31, 13.44], [-0.81, 2.65, 14.05], [-2.52, 4.22, 14.69], [-0.82, 0.98, 15.76], [-2.35, 2.62, 16.44], [-2.77, 5.2, 16.9], [-0.89, 3.97, 17.79], [-9.42, 1.62, 7.11], [-7.71, 0.12, 7.66], [-7.7, 2.71, 8.24], [-9.42, 4.29, 8.76], [-7.7, 1.05, 9.87], [-9.42, 2.65, 10.44], [-9.42, 5.28, 11.09], [-7.71, 3.68, 11.72], [-9.46, 1.64, 12.69], [-7.84, 0.02, 13.35], [-7.77, 2.65, 13.96], [-9.42, 4.21, 14.81], [-7.75, 1.01, 15.67], [-9.43, 2.62, 16.57], [-9.31, 5.27, 17.01], [-7.36, 3.86, 17.46], [-8.74, 1.33, 33.21], [-8.74, 3.99, 31.19], [-8.74, 1.33, 29.21], [-8.74, 3.99, 27.26], [-8.74, 1.33, 25.3], [-8.69, 3.97, 23.4], [-8.75, 1.29, 21.38], [-8.98, 3.93, 19.64], [-3.6, 1.33, 33.21], [-3.61, 3.99, 31.19], [-3.6, 1.33, 29.21], [-3.61, 3.99, 27.26], [-3.61, 1.33, 25.3], [-3.65, 4.0, 23.37], [-3.66, 1.38, 21.31], [-3.24, 4.04, 19.59], [-1.03, 3.99, 33.21], [-1.04, 1.33, 31.19], [-1.03, 3.99, 29.21], [-1.04, 1.33, 27.26], [-1.04, 3.99, 25.3], [-1.06, 1.33, 23.31], [-1.0, 3.98, 21.61], [-0.92, 1.3, 18.91], [-6.17, 3.99, 33.21], [-6.17, 1.33, 31.19], [-6.17, 3.99, 29.21], [-6.18, 1.33, 27.26], [-6.18, 3.99, 25.3], [-6.18, 1.33, 23.27], [-6.14, 3.99, 21.23], [-6.41, 1.35, 18.74]], "relaxed_positions_A": [[-5.99, 1.62, 7.11], [-4.28, 0.12, 7.66], [-4.28, 2.71, 8.24], [-5.99, 4.29, 8.76], [-4.28, 1.05, 9.87], [-5.99, 2.65, 10.44], [-5.99, 5.28, 11.09], [-4.28, 3.68, 11.72], [-6.01, 1.61, 12.72], [-4.22, 0.03, 13.33], [-4.25, 2.7, 13.92], [-6.02, 4.27, 14.39], [-4.15, 1.17, 15.63], [-6.03, 2.58, 15.93], [-5.86, 5.26, 16.51], [-4.54, 3.52, 17.4], [-2.56, 1.62, 7.11], [-0.85, 0.12, 7.66], [-0.85, 2.71, 8.24], [-2.57, 4.29, 8.76], [-0.85, 1.05, 9.87], [-2.57, 2.65, 10.44], [-2.57, 5.28, 11.09], [-0.86, 3.68, 11.72], [-2.51, 1.63, 12.71], [-0.83, 5.32, 13.43], [-0.84, 2.67, 14.05], [-2.55, 4.28, 14.71], [-0.85, 1.0, 15.77], [-2.43, 2.65, 16.43], [-2.77, 5.24, 16.97], [-0.89, 3.94, 17.74], [-9.42, 1.62, 7.11], [-7.71, 0.12, 7.66], [-7.7, 2.71, 8.24], [-9.42, 4.29, 8.76], [-7.7, 1.05, 9.87], [-9.42, 2.65, 10.44], [-9.42, 5.28, 11.09], [-7.71, 3.68, 11.72], [-9.47, 1.64, 12.7], [-7.81, 0.02, 13.34], [-7.77, 2.66, 13.95], [-9.42, 4.26, 14.77], [-7.78, 1.06, 15.67], [-9.49, 2.64, 16.5], [-9.31, 5.27, 17.0], [-7.43, 3.74, 17.44], [-8.68, 1.26, 33.22], [-8.69, 3.92, 31.2], [-8.68, 1.26, 29.22], [-8.69, 3.92, 27.27], [-8.69, 1.26, 25.31], [-8.59, 3.9, 23.42], [-8.7, 1.22, 21.39], [-9.02, 3.85, 19.64], [-3.55, 1.26, 33.22], [-3.55, 3.92, 31.2], [-3.55, 1.26, 29.22], [-3.55, 3.92, 27.27], [-3.55, 1.26, 25.31], [-3.63, 3.92, 23.41], [-3.56, 1.29, 21.35], [-3.1, 3.94, 19.63], [-0.98, 3.92, 33.22], [-0.98, 1.26, 31.2], [-0.98, 3.92, 29.22], [-0.98, 1.26, 27.27], [-0.98, 3.92, 25.31], [-0.99, 1.27, 23.32], [-0.94, 3.92, 21.7], [-0.91, 1.26, 18.86], [-6.11, 3.92, 33.22], [-6.12, 1.26, 31.2], [-6.11, 3.92, 29.22], [-6.12, 1.26, 27.27], [-6.12, 3.92, 25.31], [-6.12, 1.25, 23.24], [-6.09, 3.89, 21.17], [-6.22, 1.31, 18.75]], "largest_force_eV_per_A": 0.042}, "run_times": ["structure search with the learned potential PET-MAD and D3 (80 atoms): 127 s on 16 vCPUs (AMD EPYC).", "r²SCAN+rVV10 relaxation of a slab in our DFT code, 5 runs (32 to 80 atoms): 35 to 340 s each on 16 vCPUs (AMD EPYC, Intel Xeon).", "r²SCAN+rVV10 single point of a slab in our DFT code, 5 runs (32 to 80 atoms): 35 to 326 s each on 16 vCPUs (AMD EPYC, Intel Xeon)."]}